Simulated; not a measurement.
{"step": "SiHCH3* → CH3* + SiH*", "face": "Mo₅Si₃(110)", "about": "Part of a network of reactions for the thermal atomic layer deposition of Mo5Si3 on itself. The slab was cut from the crystal at rev-vdW-DF2's lattice (a = 9.661, c = 4.905 Å), and is 6.8 Å thick, with its lowest 39% of atoms held and Si outermost. In rev-vdW-DF2 it had the lowest surface energy of 18 endings of 3 low-index faces that aren't polar, each in its smallest cell, at chemical potentials midway between those of the film's equilibria with its two neighbouring solids. In rev-vdW-DF2's tests of this slab with Cl, CO and an adatom, a finer k-mesh than the energies' moved an energy of adsorption by up to 0.01 eV (0.7%), a wider cell (where the site was the same) by 0.010 eV (0.5%), and more held layers by 0.11 eV (5.8%), where the percentages are of those energies' mean size.", "method": "Plane-wave PAW DFT in our DFT code. rev-vdW-DF2 made the structures and vibrations, from starts that learned potentials proposed, and r²SCAN+rVV10, optB88-vdW and RPBE are single points on those structures. optB88-vdW is close kin to rev-vdW-DF2, so their agreement shows little, and RPBE has no dispersion, so it binds large fragments too weakly. A star marks what is adsorbed. Each fragment is alone in its cell on a clean face, where a film that grows is crowded and rough. Energies are electronic, with no zero-point energy unless they say so. The slab is Mo30Si24, with its lowest 21 atoms held, in a cell of 1.01 nm² by 22.5 Å, with a dipole correction. Its k-mesh is 2×2 shifted for structures and 3×3 for energies, which are extrapolated from a Gaussian smearing of 0.2 eV. Each energy had a search for lower electronic states. rev-vdW-DF2's also tested for a magnet, and the other methods have spin only where it found one. Wavenumbers are with the slab held still, so by the reduced mass the stretch of a bond to one of its atoms is too low, by up to about half where that atom is much the lighter. Reactants and products are each at their lowest found, and apart, from runs that aren't among those timed here. Atoms count as bonded within 1.22 times the sum of their covalent radii plus 0.1 Å, and hollows of different stacking aren't told apart.", "search": "The learned potential PET-MAD began 18 scans and 40 guesses with the bonds half made, and refined the lowest, which it also tried at 24 other places. Another learned potential climbed from 32 copies of the lowest tops. DFT tried 2 of the lowest paths, and a lower one may exist. Moves between sites and conformers are taken to be faster than the step. One calculator jumped between all these structures, which is the likely cause of any warning on its trajectory's energy.", "known_errors": ["Against 15 barriers of small molecules on Ru, Rh, Ir and NiAl, derived from measurements (three are those of functionals that match molecular beams, one of them RPBE), the mean absolute error was 0.41 eV (46% of the mean size) in rev-vdW-DF2, 0.50 (55%) in r²SCAN+rVV10, 0.35 (39%) in optB88-vdW and 0.16 (18%) in RPBE. On average rev-vdW-DF2 put the 7 from the gas 0.56 eV (77%) too low, the 5 splittings on the surface 0.29 eV (31%) too low and the 3 recombinations 0.28 eV (22%) too high. In rev-vdW-DF2, 29 differences between them of over 0.2 eV (0.87 on average) were 58% off, and 86% had the right sign. So rev-vdW-DF2 missed our pass mark (0.2 eV and 25%, with differences under 50% off and 85% right in sign). RPBE met it. Trends between faces are barely tested. No measured case had a halogen, a precursor or a large ligand, or was on Mo or a silicide.", "A random 162 steps were searched again on PET-MAD alone, about three times as hard and from another seed. In rev-vdW-DF2 its top was over 0.1 eV lower (about 14% of a typical barrier) in 24, and that much higher in 11. Only 10 of the lower ones were converged saddles that lead to the products, and those were at most 0.5 eV lower.", "As a test of the program alone, VASP made r²SCAN+rVV10 single points on the same structures for 1099 steps of smaller fragments without spin. Its barriers differed from our DFT code's by a mean 0.004 eV (0.6% of their mean size), and by at most 0.03."], "outcome": "The top is a saddle that was converged on DFT's forces, with a negative curvature along its mode. DFT relaxations from its two sides gave the structures before and after it. Those could stop at 0.05 eV/Å, so either may be a shelf and no true minimum.", "top_above_the_reactants_eV": {"rev-vdW-DF2": 1.53, "r²SCAN+rVV10": 1.56, "optB88-vdW": 1.58, "RPBE": 1.61, "range": "0.08 eV, 5% of their mean size (0.05 eV without RPBE)"}, "reaction_energy_eV": {"rev-vdW-DF2": 0.24, "r²SCAN+rVV10": 0.27, "optB88-vdW": 0.24, "RPBE": 0.43, "range": "0.19 eV, 64% of their mean size (0.03 eV without RPBE)", "signs": "agree"}, "rates": {"about": "By transition-state theory, at kT/h over the highest in free energy of the top and the two sides, with no tunnelling, diffusion or count of equivalent paths. Where two fragments meet, a constant is per site, and is to be multiplied by both coverages. The adsorbate's atoms vibrate harmonically on a rigid slab, with imaginary modes and those under 50 cm⁻¹ raised to that, which understates the entropy of what is loosely bound.", "°C": [200, 300, 400], "forward": {"rev-vdW-DF2_zero_point_change_to_the_top_eV": -0.04, "rev-vdW-DF2_prefactor_over_the_top_at_300_°C_per_s": "1.5e+12", "log10_rate_constant_per_s": {"rev-vdW-DF2": [-3.7, -0.9, 1.0], "r²SCAN+rVV10": [-4.1, -1.2, 0.8], "optB88-vdW": [-4.3, -1.4, 0.6], "RPBE": [-4.7, -1.7, 0.4], "range": [1.0, 0.8, 0.6], "range_without_RPBE": [0.6, 0.5, 0.4]}}, "backward": {"rev-vdW-DF2_zero_point_change_to_the_top_eV": 0.01, "rev-vdW-DF2_prefactor_over_the_top_at_300_°C_per_s": "6.2e+12", "log10_rate_constant_per_s": {"rev-vdW-DF2": [-1.0, 1.4, 3.1], "r²SCAN+rVV10": [-1.1, 1.3, 3.1], "optB88-vdW": [-1.7, 0.9, 2.7], "RPBE": [0.0, 2.3, 3.9], "range": [1.7, 1.4, 1.2], "range_without_RPBE": [0.7, 0.5, 0.4]}}}, "in_rev-vdW-DF2": {"apart": {"SiHCH3*": "Si to 2 Mo and 1 Si; H to 1 Mo", "CH3*": "C to 2 Mo; H to 1 Mo", "SiH*": "Si to 2 Mo and 1 Si"}, "along_the_path": {"before": {"eV_against_the_top_on_the_structures_mesh": -1.05, "parting_C1–Si5_Å": 1.89, "bonded": "Si to 1 Mo and 1 Si"}, "top": {"eV_against_the_top_on_the_structures_mesh": 0.0, "parting_C1–Si5_Å": 2.28, "bonded": "C to 1 Mo; Si to 2 Mo and 3 Si"}, "after": {"eV_against_the_top_on_the_structures_mesh": -0.73, "parting_C1–Si5_Å": 3.21, "bonded": "C to 2 Mo; H to 1 Mo; Si to 3 Mo and 3 Si"}}, "at_the_top": {"bonds_to_the_slab_Å": {"C1–Mo(s)": [2.42], "Si5–Si(s)": [2.36, 2.41, 2.66], "Si5–Mo(s)": [2.53, 2.92]}, "own_bonds_Å": {"C1–H2": 1.1, "C1–H3": 1.1, "C1–H4": 1.1, "C1–Si5": 2.28, "Si5–H6": 1.49}, "bader_charge_e": -0.18, "bader_charges_e": {"C1": -0.47, "H2": 0.01, "H3": 0.01, "H4": 0.04, "Si5": 0.83, "H6": -0.59}, "work_function_eV": {"clean": 4.92, "with_it": 4.6}, "d_band_centre_of_the_bonded_atoms_when_clean_eV": -0.37, "largest_move_of_a_slab_atom_Å": 0.35, "wavenumbers_cm-1": "197i 143 163 257 263 298 349 492 577 710 719 1170 1379 1389 2151 2897 2975 3006", "structure_Å": "C1 0.00 0.00 1.50; H2 0.65 0.40 2.30; H3 -0.38 -0.98 1.81; H4 -0.85 0.69 1.46; Si5 2.01 -0.74 0.70; H6 2.20 -1.47 1.99; Mo(s) 0.38 0.41 -0.85; Mo(s) 2.92 -0.40 -2.04; Si(s) 1.26 -2.30 -0.98; Si(s) 4.55 -0.46 -0.01; Si(s) 2.89 1.38 0.17"}}, "run_times": ["a search for a fragment's poses with the learned potential PET-MAD (60 atoms): 165 s on 16 vCPUs (Intel Xeon).", "a search for a step's saddles with the learned potential PET-MAD (60 atoms): 609 s on 16 vCPUs (Intel Xeon).", "rev-vdW-DF2 search for a saddle and its ends in our DFT code, with the learned potential PET-MAD choosing the steps, 2 runs (60 atoms): 396 to 864 s each on 16 vCPUs (AMD EPYC, Intel Xeon).", "rev-vdW-DF2 relaxation of a slab in our DFT code (54 atoms): 20 s on 16 vCPUs (AMD EPYC).", "rev-vdW-DF2 single point on a slab in our DFT code, with a search for lower electronic states, 3 runs (54 to 60 atoms): 14 to 308 s each on 16 vCPUs (AMD EPYC, Intel Xeon).", "r²SCAN+rVV10 single point on a slab in our DFT code, with a search for lower electronic states, 2 runs (54 to 60 atoms): 105 to 234 s each on 16 vCPUs (Intel Xeon).", "optB88-vdW single point on a slab in our DFT code, with a search for lower electronic states, 2 runs (54 to 60 atoms): 19 to 42 s each on 16 vCPUs (AMD EPYC).", "RPBE single point on a slab in our DFT code, with a search for lower electronic states, 2 runs (54 to 60 atoms): 16 to 22 s each on 16 vCPUs (AMD EPYC).", "searches for saddles and their ends with a learned potential, and not DFT (60 atoms): 20 s on one shared H100.", "rev-vdW-DF2 force constants of an adsorbate by finite differences in our DFT code (60 atoms): 465 s on 16 vCPUs (Intel Xeon)."]}